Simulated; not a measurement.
{"formula": "Hf3Pt12Al", "space_group": "P4/mmm", "property": "orbital make-up of the electronic states", "method": {"name": "r²SCAN, with Löwdin's projections of the states", "program": "our DFT code", "known_error": "In our tests on 61 crystals, our DFT code and VASP agreed within 0.05 eV on a centre and 1 point on a share nine times in ten, but another choice of orbitals often changes a share by 10 to 60% of itself, and typically moves a centre by 0.1 eV, or by 0.3 for an early metal's d and 0.7 for a metal's p."}, "notes": ["Our DFT code projects the states on free atoms' orbitals, made orthogonal by Löwdin's method, and our own script averages over energy, so counts and shares are approximate.", "A shell's centre is the mean energy of the middle 80% of its filled states, over all its element's atoms, and its marks are the means around their 10% and 90% points. Its count includes its share of the bonds, so a formally empty shell has one too.", "Energies are from the Fermi level, and states are counted down to −12 eV, or −17 for Hf 5d and Al 3p. A shell may have gaps between its marks, so its centre is a mean and needn't be a level. Weight in a distant band can pull a mark far out, and the centre too.", "Densities of states are of both spins, and are converged to about 5%, except beside narrow peaks and in dips. Those at the Fermi level are averaged over about 0.1 eV, so beside a steep edge they take in its tail.", "The rest of the states lies in shells that aren't named, such as most elements' outer s, or in no orbital, as between the atoms. Most metals' empty p shells aren't projected on, so their neighbours' counts and shares take in part of that weight.", "These states are calculated without spin–orbit coupling, which would split Hf 5d and Pt 5d."], "values": {"filled_shells": {"Hf 5d": {"electrons_per_atom": 2.9, "centre_eV": -4.06, "lower_mark_eV": -6.7, "upper_mark_eV": -1.3}, "Pt 5d": {"electrons_per_atom": 9.0, "centre_eV": -3.76, "lower_mark_eV": -6.1, "upper_mark_eV": -1.3}, "Al 3p": {"electrons_per_atom": 2.1, "centre_eV": -5.04, "lower_mark_eV": -7.9, "upper_mark_eV": -1.6}}, "states_at_the_fermi_level_per_eV_per_atom": 0.29, "mean_states_per_eV_per_atom_in_ranges_from_the_fermi_level": {"−1.5 to 0 eV": 0.63, "−0.3 to 0 eV": 0.38, "0 to 0.3 eV": 0.18, "0 to 1.5 eV": 0.32}, "shares_at_the_fermi_level_percent": {"Pt 5d": 87, "Hf 5d": 4, "Al 3p": 2, "the rest": 7}, "states_at_the_fermi_level_per_eV_per_atom_of_its_element": {"Hf 5d": 0.059, "Pt 5d": 0.33, "Al 3p": 0.072}}, "structure": {"cell": {"a": 3.984, "c": 15.87}, "sites": [["Hf", "1a", 0, 0, 0], ["Hf", "2g", 0, 0, 0.2555], ["Pt", "1c", 0.5, 0.5, 0], ["Pt", "1d", 0.5, 0.5, 0.5], ["Pt", "2h", 0.5, 0.5, 0.2529], ["Pt", "4i", 0, 0.5, 0.1266], ["Pt", "4i", 0, 0.5, 0.3791], ["Al", "1b", 0, 0, 0.5]], "relaxed_in": "r²SCAN", "starting_structure": "a calculated one from the Alexandria database"}, "ground_state": {"method": "r²SCAN", "program": "our DFT code", "energy_above_hull_meV_per_atom": 0, "magnetic_order": "none"}, "notes_on_the_results": {"notes": ["Within 1.5 eV of the Fermi level the density of states, per eV and atom and averaged over about 0.1 eV, is highest (1.32) at +1.45 eV. Within 1.5 eV of the Fermi level it is lowest (0.048) at +0.40 eV."]}, "run_times": {"this_property": ["Our DFT code, r²SCAN single point with density of states (16 atoms, 243 k-points, 1,445-point k-mesh for the density of states): 82 s on 16 vCPUs (Intel Xeon)."]}}